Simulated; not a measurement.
{"formula": "FrAcMnSe3", "space_group": "Cmcm", "property": "electric field gradients and quadrupole couplings", "method": {"name": "r²SCAN+rVV10", "program": "dft", "known_error": "In our tests on 74 crystals, none a known magnet or with a U, 83 quadrupole couplings lay typically 10% from the measured ones, but small ones can be far off, and in four salts with nearly degenerate d orbitals Fe's Mössbauer splittings were mostly 1.6 to 3 times too large."}, "notes": ["The gradients are for atoms at rest. Vzz is the tensor's principal value of largest size. A coupling is the size of eQVzz/h, for the isotope's tabulated quadrupole moment Q (Stone, IAEA, INDC(NDS)-0833, 2021). A site's number counts its element's sites in the structure's order.", "We haven't compared a gradient at Fr and Ac with measurement, so the known error doesn't cover it.", "The gradients are those of the magnetic state, whose order, uneven filling of the orbitals or slight distortion can give a site a gradient or an asymmetry that the structure's symmetry forbids. Where it makes a site's atoms differ, the largest is given. An NQR line leaves out the hyperfine field of that order, which would split it.", "The values leave out spin–orbit coupling.", "The remaining notes are on the crystal's structure and ground state.", "Nearly all the compounds of Fr from which the hull is built are copies of like elements' compounds, so a missing competing phase is likelier than usual.", "Without a U, the gap in r²SCAN+rVV10 of a compound with moments on an open d shell can be several times too narrow.", "r²SCAN+rVV10 can choose the wrong magnetic order, or give one to a crystal that really has none."], "structure": {"cell": {"a": 4.48, "b": 15.821, "c": 11.979}, "sites": [["Fr", "4c", 0, 0.2614, 0.25], ["Mn", "4c", 0, 0.5413, 0.25], ["Ac", "4a", 0, 0, 0], ["Se", "4c", 0, 0.9516, 0.25], ["Se", "8f", 0, 0.3763, 0.5719]], "relaxed_in": "r²SCAN+rVV10", "starting_structure": "a guess, made by putting other elements into another crystal's structure, with its cell estimated from like compounds, by learned potentials and a fit to DFT's volumes"}, "values": {"sites": {"Fr": {"Vzz_1e21_V_per_m2": 6.36, "asymmetry": 0.78}, "Mn": {"Vzz_1e21_V_per_m2": -4.22, "asymmetry": 0.32, "Vzz_axis": "along c", "isotope": "55Mn", "quadrupole_coupling_size_MHz": 33.7, "highest_NQR_line_MHz": 9.91}, "Ac": {"Vzz_1e21_V_per_m2": 17.6, "asymmetry": 0.04}, "Se1": {"Vzz_1e21_V_per_m2": 10.0, "asymmetry": 0.51}, "Se2": {"Vzz_1e21_V_per_m2": 9.06, "asymmetry": 0.26}}}, "ground_state": {"method": "r²SCAN+rVV10", "program": "dft", "energy_above_hull_meV_per_atom": 41, "magnetic_order": "antiferromagnetic"}, "notes_on_the_results": {"notes": ["By Löwdin's projections, Mn's d orbitals hold 5.36 electrons, and dxy + dx²−y² − (dxz + dyz)/2 − dz² is −0.04, with z along the axis of Vzz. These counts move charge from anions to cations, so they compare only between sites with like neighbours, and to about 0.03 electron. A positive imbalance makes Vzz more positive, but uneven p orbitals, which aren't counted, often outweigh it."]}, "run_times": {"this_property": ["r²SCAN+rVV10 single point with electric field gradients (24 atoms, 48 k-points, spin-polarised): 83 s on 16 vCPUs (AMD EPYC).", "r²SCAN+rVV10 single point (24 atoms, 48 k-points, spin-polarised): 3.8 min on 16 vCPUs (Intel Xeon).", "Together these used 82 vCPU-minutes."]}}